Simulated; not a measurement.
{"formula": "Sc6MnSb2", "space_group": "P-62m", "property": "plasma frequency and Fermi velocity", "method": {"name": "r²SCAN", "program": "The DFT code and BoltzTraP2 26.3.1", "known_error": "In our tests on 28 metals, its plasma frequencies missed the measured ones by 13% in the median and were mostly too high, most of all in the magnets Fe and FeSn, at 1.7 and 2.6 times the measured."}, "notes": ["BoltzTraP2 interpolated the bands from 108 irreducible k-points. The sums over the Fermi surface are at 300 K, without spin–orbit coupling. The plasma frequency is Drude's, unscreened. All electrons are taken to have one mean free path λ, which isn't calculated. Correlations that make electrons heavier are left out.", "These are the figures of the magnetic order that is given, and can change much with that order.", "The remaining notes are on the crystal's structure and ground state.", "r²SCAN can give a metal moments that are too large, or that the real one lacks, and can choose the wrong order."], "values": {"plasma_frequency_eV": 1.66, "rms_fermi_velocity_1e5_m_per_s": 2.25, "resistivity_times_mean_free_path_1e-16_ohm_m2": 42.5, "lowest_plasma_frequency_eV": 1.37, "highest_plasma_frequency_eV": 2.12, "resistivity_times_mean_free_path_along_best_axis_1e-16_ohm_m2": 27.0, "resistivity_times_mean_free_path_along_worst_axis_1e-16_ohm_m2": 59.7, "spin_polarisation_of_current_percent": 9}, "structure": {"cell": {"a": 7.59, "c": 4.122}, "sites": [["Sc", "3f", 0.4004, 0, 0], ["Sc", "3g", 0.7629, 0, 0.5], ["Mn", "1a", 0, 0, 0], ["Sb", "2d", "1/3", "2/3", 0.5]], "relaxed_in": "r²SCAN", "starting_structure": "a calculated one, made by putting other elements into a structure from the Materials Project or the Crystallography Open Database and relaxing it with the learned potential PET-OMat"}, "ground_state": {"method": "r²SCAN", "program": "dft", "energy_above_hull_meV_per_atom": 0, "magnetic_order": "ferrimagnetic"}, "notes_on_the_results": {"notes": ["The plasma frequency is 1.37 eV in the ab plane and 2.12 along c, with a root mean square of 1.66.", "The resistivity times λ is 59.7 × 10⁻¹⁶ Ω m² in the ab plane and 27.0 along c, with a harmonic mean of 42.5.", "The mean plasma frequency is 1.23 eV for the majority spin and 1.12 eV for the minority spin, which add in squares. In these sums the two spins have 0.26 and 0.22 states per eV and atom, with root-mean-square velocities of 2.26 and 2.23 × 10⁵ m/s. With one relaxation time, the current's spin polarisation is 9%, in favour of the majority spin."]}, "run_times": {"this_property": ["r²SCAN single point with band energies, 3 runs (9 atoms, 588 k-points, spin-polarised): from 25 s (bands at 42 k-points) to 58 s (bands at 320 k-points) on 16 vCPUs (AMD EPYC), summing to 1.9 min.", "BoltzTraP2, band interpolation and Boltzmann transport, 2 runs (9 atoms, 12 bands): 6 s (42 irreducible k-points) and 6 s (108 irreducible k-points) on 4 vCPUs (AMD EPYC).", "Together these used 31 vCPU-minutes."]}}